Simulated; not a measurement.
{"formula": "Fe4Ni3Pt4", "space_group": "Immm", "property": "plasma frequency and Fermi velocity", "method": {"name": "r²SCAN", "program": "The DFT code and BoltzTraP2 26.3.1", "known_error": "In our tests on 28 metals, its plasma frequencies missed the measured ones by 13% in the median and were mostly too high, most of all in the magnets Fe and FeSn, at 1.7 and 2.6 times the measured."}, "notes": ["BoltzTraP2 interpolated the bands from 826 irreducible k-points. The sums over the Fermi surface are at 300 K, without spin–orbit coupling. The plasma frequency is Drude's, unscreened. All electrons are taken to have one mean free path λ, which isn't calculated. Correlations that make electrons heavier are left out.", "These are the figures of the magnetic order that is given, and can change much with that order.", "The remaining notes are on the crystal's structure and ground state.", "r²SCAN puts the magnetic metals Cr, Fe and Co too low in energy beside many of their compounds, so one that has been made can seem unstable, most of all where that element is among its competing phases.", "r²SCAN can give a metal moments that are too large, or that the real one lacks, and can choose the wrong order."], "structure": {"cell": {"a": 2.72, "b": 3.531, "c": 29.827}, "sites": [["Fe", "4i", 0, 0, 0.093], ["Fe", "4i", 0, 0, 0.2738], ["Ni", "2a", 0, 0, 0], ["Ni", "4i", 0, 0, 0.3663], ["Pt", "4i", 0, 0, 0.1811], ["Pt", "4i", 0, 0, 0.4538]], "relaxed_in": "r²SCAN", "starting_structure": "a calculated one from the Alexandria database"}, "values": {"plasma_frequency_eV": 5.21, "rms_fermi_velocity_1e5_m_per_s": 4.57, "resistivity_times_mean_free_path_1e-16_ohm_m2": 10.7, "lowest_plasma_frequency_eV": 4.04, "highest_plasma_frequency_eV": 6.34, "resistivity_times_mean_free_path_along_best_axis_1e-16_ohm_m2": 6.42, "resistivity_times_mean_free_path_along_worst_axis_1e-16_ohm_m2": 24.4, "spin_polarisation_of_current_percent": 58}, "ground_state": {"method": "r²SCAN", "program": "dft", "energy_above_hull_meV_per_atom": 67, "magnetic_order": "ferromagnetic"}, "notes_on_the_results": {"notes": ["The plasma frequency is 6.34 eV along a, 5.00 along b and 4.04 along c, with a root mean square of 5.21.", "The resistivity times λ is 6.42 × 10⁻¹⁶ Ω m² along a, 12.1 along b and 24.4 along c, with a harmonic mean of 10.7.", "The mean plasma frequency is 4.63 eV for the majority spin and 2.40 eV for the minority spin, which add in squares. In these sums the two spins have 0.15 and 0.50 states per eV and atom, with root-mean-square velocities of 8.52 and 2.39 × 10⁵ m/s. With one relaxation time, the current's spin polarisation is 58%, in favour of the majority spin."]}, "run_times": {"this_property": ["r²SCAN single point with band energies, 8 runs (11 atoms, 648 k-points, spin-polarised): from 31 s (bands at 167 k-points) to 50 s (bands at 320 k-points) on 16 vCPUs (AMD EPYC), summing to 5.4 min.", "BoltzTraP2, band interpolation and Boltzmann transport, 3 runs (11 atoms): from 34 s (29 bands, 141 irreducible k-points) to 51 s (30 bands, 826 irreducible k-points) on 4 vCPUs (AMD EPYC), summing to 2.0 min.", "Together these used 95 vCPU-minutes."]}}